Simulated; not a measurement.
{"formula": "La5Zn2O2", "space_group": "Ima2", "property": "relaxed structure and formation energy", "method": {"name": "r²SCAN+rVV10", "program": "dft", "known_error": "On compounds with a large volume per atom in our tests, it missed measured formation enthalpies by 0.06 eV per atom and volumes by 1.7% on average. Its competing phases and elements may have used any of our builds. Put on one zero, their energies agreed within 0.13 meV per atom in nine of ten, but about one magnetic run in fifty ended in another state."}, "notes": ["DFT took every step of the relaxation. No distortion of lower symmetry was looked for, except any that an order of spins or orbitals brings, so the crystal may be unstable against one.", "The hull is built from a list of measured and predicted phases of these elements, in the same method. Most of those were relaxed by a learned potential and then loosely by DFT, which in a few left the potential's cell as it was.", "The states at the Fermi level are averaged over about 0.1 eV.", "A label such as La1 counts that element's sites, in the structure's order.", "The formation energy is relative to double hcp La, hcp Zn and O₂ molecules.", "Our list of phases has no other structure of this formula, so none was compared."], "structure": {"cell": {"a": 18.608, "b": 6.943, "c": 7.24}, "sites": [["La", "4b", 0.25, 0.213, 0], ["La", "8c", 0.0237, 0.2429, 0.0237], ["La", "8c", 0.1379, 0.6092, 0.8039], ["Zn", "8c", 0.1279, 0.0337, 0.7543], ["O", "4a", 0, 0, 0.2807], ["O", "4b", 0.25, 0.0238, 0.2767]], "relaxed_in": "r²SCAN+rVV10", "before_relaxation": {"source": "a calculated one from the Alexandria database", "space_group": "Ima2", "cell": {"a": 18.708, "b": 7.046, "c": 7.246}, "sites": [["La", "4b", 0.25, 0.226, 0], ["La", "8c", 0.0235, 0.2452, 0.0132], ["La", "8c", 0.1378, 0.6078, 0.7853], ["Zn", "8c", 0.1292, 0.0338, 0.7491], ["O", "4a", 0, 0, 0.2682], ["O", "4b", 0.25, 0.021, 0.2672]]}}, "values": {"formation_energy_eV_per_atom": -1.466, "energy_above_hull_meV_per_atom": 74, "cohesive_energy_eV_per_atom": 4.82, "band_gap_eV": 0.0, "states_at_fermi_level_per_eV_per_atom": 0.54, "unenhanced_sommerfeld_coefficient_mJ_per_K2_per_mol_of_atoms": 1.27, "density_g_per_cm3": 6.09, "volume_Å3_per_atom": 25.98, "magnetic_order": "none", "dimensions_of_bonding": 3, "is_polar": true, "nearest_neighbours_Å": {"La–O": 2.29, "La–Zn": 2.98}, "neighbours": {"La1": "2 O at 2.40 and 2.44 Å (165° apart), 4 Zn (2 at 3.14 and 2 at 3.41 Å) and 6 La (2 at 3.66, 2 at 3.73 and 2 at 3.77 Å)", "La2": "2 O at 2.55 Å (160° apart), 2 Zn at 2.99 and 3.11 Å and 8 La at 3.49 to 3.82 Å", "La3": "2 O at 2.29 and 2.68 Å (139° apart), 2 Zn at 2.98 and 3.41 Å and 6 La at 3.55 to 3.82 Å", "Zn": "6 La at 2.98 to 3.41 Å", "O1": "6 La (4 at 2.55 and 2 at 2.68 Å) [OLa₆ octahedron, angles 86 to 94°]", "O2": "4 La (2 at 2.29, 1 at 2.40 and 1 at 2.44 Å) [OLa₄ tetrahedron, angles 98 to 131°]"}, "lowest_mixture_of_other_formulas": [{"formula": "LaO", "space_group": "Fm-3m", "share_of_atoms": 0.444, "formation_energy_eV_per_atom": -3.13, "structure_is_from": "the Materials Project"}, {"formula": "La2Zn", "space_group": "I4/mmm", "share_of_atoms": 0.333, "formation_energy_eV_per_atom": -0.233, "structure_is_by_analogy": true}, {"formula": "LaZn", "space_group": "Pm-3m", "share_of_atoms": 0.222, "formation_energy_eV_per_atom": -0.319, "structure_is_from": "the Materials Project"}], "energy_above_that_mixture_meV_per_atom": 74, "lower_form_from_a_second_start": {"space_group": "Ima2", "cell": {"a": 18.964, "b": 7.08, "c": 7.02}, "sites": [["La", "4b", 0.25, 0.1096, 0], ["La", "8c", 0.0136, 0.244, 0.1535], ["La", "8c", 0.1424, 0.5534, 0.928], ["Zn", "8c", 0.1046, -0.0153, 0.8948], ["O", "4a", 0, 0, 0.4091], ["O", "4b", 0.25, 0.0852, 0.3458]]}}, "notes_on_the_results": {"notes": ["Started from a learned potential's guess instead, DFT relaxes the crystal into another form, with space group Ima2 and 26.18 Å³ per atom, which is 10 meV per atom lower, and which the energy above the hull doesn't count.", "Neighbours in that form: La1 has 2 O at 2.42 and 2.43 Å (121° apart), 2 Zn at 2.99 Å and 6 La (2 at 3.78, 2 at 3.81 and 2 at 4.03 Å). La2 has 2 O at 2.50 and 2.51 Å (168° apart), 4 Zn at 3.09 to 3.31 Å and 8 La at 3.49 to 3.78 Å. La3 has 2 O at 2.34 and 2.73 Å (143° apart), 3 Zn (1 at 3.15, 1 at 3.37 and 1 at 3.82 Å) and 6 La at 3.64 to 3.81 Å. Zn has 8 La (7 at 2.99 to 3.37 and 1 at 3.82 Å). O1 has 6 La (2 at 2.50, 2 at 2.51 and 2 at 2.73 Å) [OLa₆ octahedron]. O2 has 4 La (2 at 2.34, 1 at 2.42 and 1 at 2.43 Å) [OLa₄ tetrahedron, angles 105 to 122°]. The shortest Zn–Zn distance is 3.97 Å.", "The other values and the later notes are of the crystal, and not of that form.", "No lower state came from starting with parallel spins."]}, "run_times": {"relaxation_and_ground_state": ["The learned potential PET-MAD, first guess at the structure, which DFT may not use (18 atoms): 14 s on 4 vCPUs (AMD EPYC).", "r²SCAN+rVV10 single point, 7 runs (18 atoms, spin-polarised): from 24 s (24 k-points) to 1.9 min (75 k-points, light settings) on 16 vCPUs, summing to 6.3 min.", "r²SCAN+rVV10 single point, 13 runs (18 atoms): from 38 s (75 k-points, light settings) to 7.3 min (75 k-points, spin-polarised, light settings) on 4 vCPUs, summing to 27 min.", "r²SCAN+rVV10 relaxation, 2 runs (18 atoms, 120 k-points): 22 s (5 steps) and 51 s (9 steps) on 16 vCPUs (AMD EPYC).", "r²SCAN+rVV10 relaxation (18 atoms, 32 k-points, 5 steps): 53 s on 4 vCPUs (Intel Xeon Platinum 8488C).", "r²SCAN+rVV10 single point with band energies (18 atoms, 120 k-points, bands at 108 k-points): 63 s on 16 vCPUs (AMD EPYC).", "Together these used 4.2 vCPU-hours."]}}